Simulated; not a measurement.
{"formula": "Rh2CuSb", "space_group": "Fm-3m", "property": "magnetic ordering temperature, exchange couplings and magnons", "method": {"name": "r²SCAN linear response, with a classical Monte Carlo", "program": "The DFT code and UppASD 6.0.2"}, "notes": ["The spins are turned slightly, with all the electrons free to relax, and the energy is mapped on E = −Σ J e·e over pairs of unit vectors, so a positive J favours parallel spins.", "The Curie–Weiss temperature is much rougher than an ordering temperature, and can have the wrong sign where couplings compete.", "A coupling's neighbours are the number of such pairs that an atom of its first site has, on average.", "The values leave out spin–orbit coupling."], "caution": "Some of these results are doubtful; see the notes after them.", "structure": {"cell": {"a": 6.164}, "sites": [["Rh", "8c", 0.25, 0.25, 0.25], ["Cu", "4a", 0, 0, 0], ["Sb", "4b", 0.5, 0.5, 0.5]], "relaxed_in": "r²SCAN", "starting_structure": "a calculated one from the Materials Project"}, "values": {"curie_temperature_K": 21, "mean_field_temperature_K": 24, "curie_weiss_temperature_K": 24, "model_keeps_the_order": true, "magnon_bandwidth_meV": 168, "mean_spins_with_what_they_induce_μB": {"Rh": 0.11}, "chief_couplings": [{"pair": "Rh–Rh", "distance_Å": 3.08, "neighbours": 6, "J_meV": 0.61}, {"pair": "Rh–Rh", "distance_Å": 4.36, "neighbours": 12, "J_meV": -0.02}, {"pair": "Rh–Rh", "distance_Å": 6.16, "neighbours": 6, "J_meV": 0.34}, {"pair": "Rh–Rh", "distance_Å": 6.89, "neighbours": 24, "J_meV": 0.02}, {"pair": "Rh–Rh", "distance_Å": 8.72, "neighbours": 12, "J_meV": -0.04}, {"pair": "Rh–Rh", "distance_Å": 9.25, "neighbours": 6, "J_meV": 0.08}, {"pair": "Rh–Rh", "distance_Å": 9.25, "neighbours": 24, "J_meV": 0.0}]}, "ground_state": {"method": "r²SCAN", "program": "dft", "energy_above_hull_meV_per_atom": 22, "magnetic_order": "ferromagnetic", "kind_of_order_is_decided_in_this_method": false}, "notes_on_the_results": {"notes": ["No d or f shell in it has a moment of over 0.25 μB, so the model takes the atoms with the largest moments for its spins. Such moments needn't act as rigid spins, so its temperatures may be far off.", "In this calculation it is a metal.", "All of one atom's couplings add up to: Rh +6.29 meV. The model fades them out between 12 and 24 Å, and each sum is of the faded ones, though the chief couplings are given whole.", "In the model this order is stable against every small turn, so no spiral, canting or other order lies lower.", "Moments this small change their size as they turn, which the model leaves out, so the temperatures may be wrong by a factor of two or more.", "The magnons are from linear spin-wave theory without anisotropy, and the stiffness D of ħω = Dq² is 351 meV Å². That is an exchange stiffness A of 0.52 pJ/m. But the long waves depend too much on distant couplings for that to be given as a value. The higher magnons would be broadened by the electrons' spin flips. The model holds these small moments at a fixed size, so its magnons may be far off.", "The response is on a k-mesh of 1,728 points, with a smearing of 0.1 eV.", "A metal's distant couplings converge slowly. In our test on 142 metals of up to 16 atoms, by the force theorem, a k-mesh 1.5 times as fine, with the couplings faded out by 36 Å, changed the mean-field temperature by a median 1%. It changed those stiffnesses and magnon speeds that we would give as values by a median 3%, and one in ten by over 14%, and it reversed the order's stability against small turns in 9 of the metals.", "The remaining notes are on the crystal's structure and ground state.", "The crystal lies 22 meV per atom above another structure of this formula, one from OQMD in space group I4/mmm.", "The magnetic order is undecided, since the lowest states are too close to rank with confidence. DFT often gives a metal weak moments that the real one lacks, so this one's may not be real."]}, "run_times": {"this_property": ["r²SCAN single point (4 atoms, 6×6×6 k-mesh, spin-polarised, light settings): 5 s on 4 vCPUs (AMD EPYC).", "r²SCAN single point with exchange couplings (4 atoms, 12×12×12 k-mesh, spin-polarised): 4.4 min on 4 vCPUs (Intel Xeon).", "UppASD, classical Heisenberg Monte Carlo temperature scan with the model's ground state and spin waves (2 spins and 1,934 couplings per cell, supercells of some thousands of spins): 5.5 min on 4 vCPUs (AMD EPYC).", "Together these used 40 vCPU-minutes."]}}